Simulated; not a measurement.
{"formula": "Cs2Co(SO4)2·6H2O", "space_group": "P2_1/c", "property": "electric field gradients and quadrupole couplings", "method": {"name": "r²SCAN+U (U = 2.3 eV on Co)", "program": "dft", "known_error": "In our tests on 74 crystals, none a known magnet or with a U, 83 quadrupole couplings lay typically 10% from the measured ones, but small ones can be far off, and in four salts with nearly degenerate d orbitals Fe's Mössbauer splittings were mostly 1.6 to 3 times too large."}, "notes": ["The gradients are for atoms at rest. Vzz is the tensor's principal value of largest size. A coupling is the size of eQVzz/h, for the isotope's tabulated quadrupole moment Q (Stone, IAEA, INDC(NDS)-0833, 2021). A site's number counts its element's sites in the structure's order.", "The gradients are those of the magnetic state, whose order, uneven filling of the orbitals or slight distortion can give a site a gradient or an asymmetry that the structure's symmetry forbids. Where it makes a site's atoms differ, the largest is given. An NQR line leaves out the hyperfine field of that order, which would split it.", "Our tests had no ²H. Where water or a CH₃, NH₃ or NH₄ group turns, a measured coupling is an average, and can be far smaller.", "The remaining notes are on the crystal's structure and ground state.", "In our tests on oxides, the gap in r²SCAN with a U missed measured ones by 0.5 eV on average, and was about as often too wide as too narrow.", "r²SCAN+U can choose the wrong magnetic order, or give one to a crystal that really has none."], "caution": "Some of these results are doubtful; see the notes after them.", "structure": {"cell": {"a": 6.368, "b": 12.837, "c": 9.273, "beta": 107.55}, "sites": [["Cs", "4e", 0.3587, 0.1439, 0.6326], ["Co", "2a", 0, 0, 0], ["H", "4e", 0.0168, 0.6822, 0.6513], ["H", "4e", 0.0705, 0.5961, 0.7769], ["H", "4e", 0.0865, 0.13, 0.2363], ["H", "4e", 0.317, 0.1015, 0.21], ["H", "4e", 0.3079, 0.6411, 0.519], ["H", "4e", 0.3377, 0.5597, 0.4036], ["S", "4e", 0.2577, 0.6451, 0.1027], ["O", "4e", 0.0107, 0.1089, 0.8299], ["O", "4e", 0.0585, 0.6823, 0.1397], ["O", "4e", 0.1592, 0.1138, 0.1599], ["O", "4e", 0.1944, 0.5775, 0.9675], ["O", "4e", 0.2964, 0.566, 0.4968], ["O", "4e", 0.3855, 0.7357, 0.0767], ["O", "4e", 0.3992, 0.584, 0.2325]], "relaxed_in": "r²SCAN+U (U = 2.3 eV on Co)", "starting_structure": "a measured one from the Crystallography Open Database"}, "values": {"sites": {"Cs": {"Vzz_1e21_V_per_m2": 3.25, "asymmetry": 0.8, "isotope": "133Cs", "quadrupole_coupling_size_MHz": 0.27, "highest_NQR_line_MHz": 0.054}, "Co": {"Vzz_1e21_V_per_m2": 10.4, "asymmetry": 0.25, "Vzz_axis": "at 59° to its shortest bond (to O)", "isotope": "59Co", "quadrupole_coupling_size_MHz": 106, "highest_NQR_line_MHz": 22.5}, "H1": {"Vzz_1e21_V_per_m2": 3.31, "asymmetry": 0.11, "isotope": "2H", "quadrupole_coupling_size_MHz": 0.229, "highest_NQR_line_MHz": 0.178}, "H2": {"Vzz_1e21_V_per_m2": 3.25, "asymmetry": 0.12, "isotope": "2H", "quadrupole_coupling_size_MHz": 0.225, "highest_NQR_line_MHz": 0.175}, "H3": {"Vzz_1e21_V_per_m2": 3.46, "asymmetry": 0.12, "isotope": "2H", "quadrupole_coupling_size_MHz": 0.239, "highest_NQR_line_MHz": 0.186}, "H4": {"Vzz_1e21_V_per_m2": 3.24, "asymmetry": 0.12, "isotope": "2H", "quadrupole_coupling_size_MHz": 0.224, "highest_NQR_line_MHz": 0.175}, "H5": {"Vzz_1e21_V_per_m2": 3.23, "asymmetry": 0.13, "isotope": "2H", "quadrupole_coupling_size_MHz": 0.224, "highest_NQR_line_MHz": 0.175}, "H6": {"Vzz_1e21_V_per_m2": 3.45, "asymmetry": 0.12, "isotope": "2H", "quadrupole_coupling_size_MHz": 0.239, "highest_NQR_line_MHz": 0.186}, "S": {"Vzz_1e21_V_per_m2": -0.6, "asymmetry": 0.89, "isotope": "33S", "quadrupole_coupling_size_MHz": 1.01, "highest_NQR_line_MHz": 0.568}, "O1": {"Vzz_1e21_V_per_m2": -13.1, "asymmetry": 0.71, "isotope": "17O", "quadrupole_coupling_size_MHz": 8.11, "highest_NQR_line_MHz": 2.25}, "O2": {"Vzz_1e21_V_per_m2": 13.6, "asymmetry": 0.13, "isotope": "17O", "quadrupole_coupling_size_MHz": 8.44, "highest_NQR_line_MHz": 2.52}, "O3": {"Vzz_1e21_V_per_m2": -12.9, "asymmetry": 0.79, "isotope": "17O", "quadrupole_coupling_size_MHz": 7.96, "highest_NQR_line_MHz": 2.18}, "O4": {"Vzz_1e21_V_per_m2": 13.5, "asymmetry": 0.06, "isotope": "17O", "quadrupole_coupling_size_MHz": 8.37, "highest_NQR_line_MHz": 2.51}, "O5": {"Vzz_1e21_V_per_m2": -12.8, "asymmetry": 0.7, "isotope": "17O", "quadrupole_coupling_size_MHz": 7.95, "highest_NQR_line_MHz": 2.21}, "O6": {"Vzz_1e21_V_per_m2": 13.4, "asymmetry": 0.1, "isotope": "17O", "quadrupole_coupling_size_MHz": 8.29, "highest_NQR_line_MHz": 2.48}, "O7": {"Vzz_1e21_V_per_m2": 13.5, "asymmetry": 0.15, "isotope": "17O", "quadrupole_coupling_size_MHz": 8.38, "highest_NQR_line_MHz": 2.5}}}, "ground_state": {"method": "r²SCAN+U", "program": "dft", "energy_above_hull_meV_per_atom": 0, "magnetic_order": "ferromagnetic", "kind_of_order_is_decided_in_this_method": false}, "notes_on_the_results": {"notes": ["By Löwdin's projections, Co's d orbitals hold 7.20 electrons, and dxy + dx²−y² − (dxz + dyz)/2 − dz² is +0.39, with z along the axis of Vzz. These counts move charge from anions to cations, so they compare only between sites with like neighbours, and to about 0.03 electron. A positive imbalance makes Vzz more positive, but uneven p orbitals, which aren't counted, often outweigh it.", "Where the asymmetry is near 1, Vzz's sign and axis say little.", "The remaining notes are on the crystal's structure and ground state.", "The magnetic order is undecided, since the lowest states are too close to rank with confidence.", "The electrons with a U may settle in several states, and this is the lowest that a search found in this cell."]}, "run_times": {"this_property": ["r²SCAN+U single point with electric field gradients (62 atoms, 63 k-points, spin-polarised): 73 s on 16 vCPUs (AMD EPYC).", "r²SCAN+U single point (62 atoms, 63 k-points, spin-polarised): 1.7 min on 16 vCPUs (AMD EPYC).", "Together these used 46 vCPU-minutes."]}}